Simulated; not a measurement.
{"formula": "RbSn2Br5", "space_group": "I4/mcm", "property": "surface energy and band edges", "of": {"face": "(0 0 1)", "termination": "half a plane of Rb, with 2 Br at 1.67 Å beneath it as cut"}, "method": {"name": "r²SCAN+rVV10 on a slab, with HSE06 for the band edges that are marked so", "program": "dft", "known_error": "In our tests on ten faces, ionisation energies were on average 0.4 eV off in HSE06 and 0.8 in r²SCAN, and up to 1.1 and 1.7 too low (MgO), and seven faces' affinities 0.3 and 0.4 eV off on average, and up to 0.9 and 1.2; the surface energy is untested."}, "notes": ["The cut leaves half of one plane on each side, and a face that ends in a whole plane can have very different values.", "The cut breaks 14.3 Rb–Br (3.55 to 3.65 Å) bonds per nm², for the two new faces together.", "The slab is bare and stoichiometric. A learned potential (PET-OMat) chose its cut and starting positions, from which r²SCAN+rVV10 relaxed it, with its middle held. A reconstruction may have been missed.", "The values leave out spin–orbit coupling.", "The remaining notes are on the crystal's structure and ground state.", "The gap of a halide in r²SCAN+rVV10 is typically 25 to 35% too narrow, by our tests."], "structure": {"cell": {"a": 8.355, "c": 14.604}, "sites": [["Rb", "4a", 0, 0, 0.25], ["Sn", "8h", 0.1777, 0.6777, 0], ["Br", "4c", 0, 0, 0], ["Br", "16l", 0.1605, 0.6605, 0.364]], "relaxed_in": "r²SCAN+rVV10", "starting_structure": "a calculated one from the Materials Project", "slab": {"atoms": 48, "thickness_A": 21.9, "surface_cell": {"a": 8.35, "b": 8.35, "gamma": 90.0}}}, "values": {"surface_energy_J_per_m2": 0.24, "ionisation_energy_eV": 5.05, "electron_affinity_eV": 2.51, "ionisation_energy_hse06_eV": 5.36, "electron_affinity_hse06_eV": 2.34, "gap_at_face_eV": 2.54, "tensile_surface_stress_averaged_over_directions_N_per_m": -0.1, "outer_atoms_move_out_from_slab_middle_A": {"Rb": -0.33}}, "ground_state": {"method": "r²SCAN+rVV10", "program": "dft", "energy_above_hull_meV_per_atom": 0, "magnetic_order": "none"}, "notes_on_the_results": {"notes": ["Another cut of this face gives 0.29 J/m²."]}, "run_times": {"this_property": ["The learned potential PET-OMat, first guess at the structure, which DFT may not use (16 atoms): 7 s on 4 vCPUs (AMD EPYC).", "The learned potential PET-OMat, screening and relaxations of candidate slabs, 3 runs (at most 128 atoms): from 74 s (1 face) to 11 min (13 faces) on 16 vCPUs, summing to 14 min.", "r²SCAN+rVV10 relaxation in a fixed cell, 8 runs (cell with vacuum): from 18 s (32 atoms, 4 k-points, 5 steps) to 2.0 min (96 atoms, 4 k-points, 5 steps) on 16 vCPUs, summing to 6.4 min.", "r²SCAN+rVV10 single point, 11 runs: from 14 s (32 atoms, 24 k-points) to 62 s (96 atoms, 6 k-points, cell with vacuum) on 16 vCPUs (AMD EPYC), summing to 5.2 min.", "r²SCAN+rVV10 single point, 4 runs: from 17 s (16 atoms, 36 k-points) to 39 s (32 atoms, 4 k-points, cell with vacuum) on 4 vCPUs, summing to 1.8 min.", "r²SCAN+rVV10 single point with band energies, 4 runs (cell with vacuum): from 32 s (48 atoms, 9 k-points, bands at 11 k-points) to 2.3 min (96 atoms, 6 k-points, bands at 14 k-points) on 16 vCPUs (AMD EPYC), summing to 5.1 min.", "r²SCAN+rVV10 single point with band energies (16 atoms, 16 k-points, bands at 1 k-point): 12 s on 4 vCPUs (AMD EPYC).", "HSE06 single point with band energies (16 atoms, 16 k-points, bands at 2 k-points): 23 s on 16 vCPUs (AMD EPYC).", "HSE06 single point, 4 runs (cell with vacuum): from 42 s (32 atoms, 4 k-points) to 2.3 min (64 atoms, 2 k-points) on 16 vCPUs (AMD EPYC), summing to 6.0 min.", "Together these used 9.9 vCPU-hours.", "These runs were for 4 cuts of its faces together."]}}